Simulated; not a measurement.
{"formula": "SiO2", "space_group": "P2/c", "property": "effective masses", "method": {"name": "r²SCAN without spin–orbit coupling or phonons, as the bare bands' conductivity masses, averaged over each edge's carriers at 300 K", "program": "The DFT code and BoltzTraP2 26.3.1", "known_error": "We have no test on bands as narrow as its holes', whose masses depend strongly on the functional, and whose real carriers often hop as small polarons, while in our tests the electrons' masses of 12 semiconductors were 8% off HSE06's."}, "notes": ["A carrier's mass is the harmonic mean over directions.", "The distance to the next band is the least at one k-point, among the states within 0.1 eV of the edge.", "A density-of-states mass gives the effective density of states at 300 K, and can lie under the conductivity mass where a band isn't parabolic.", "Coordinates of k are in the reciprocal axes of the conventional cell.", "The remaining notes are on the crystal's structure and ground state.", "The gap in r²SCAN is typically 20 to 30% too narrow, by our tests."], "caution": "The crystal's structure or ground state is in some doubt; see the notes after the results.", "values": {"electron_mass_mₑ": 0.64, "electron_masses_by_direction_mₑ": {"at 10° from a": 0.6, "at 10° from the normal to the ab plane": 0.62, "along b": 0.72}, "electron_density_of_states_mass_mₑ": 0.64, "effective_density_of_conduction_states_at_300_K_per_cm3": 1.3e+19, "conduction_bottom_at": "Γ", "distance_to_the_next_conduction_band_eV": 0.35, "hole_mass_mₑ": 9.8, "hole_masses_by_direction_mₑ": {"along c": 4.9, "along b": 15, "normal to the bc plane": 28}, "hole_density_of_states_mass_mₑ": 6.2, "effective_density_of_valence_states_at_300_K_per_cm3": 3.9e+20, "valence_top_at": "zone-boundary point k = (0.5, 0, 0)", "distance_to_the_next_valence_band_eV": 0.0}, "measured": ["Measured on SiO2 (amorphous): electron mass 0.5 m_e (film, tunnelling effective mass, thermally grown thin oxide, Fowler-Nordheim tunnelling)."], "structure": {"cell": {"a": 7.399, "b": 8.769, "c": 17.289, "beta": 114.19}, "sites": [["Si", "2e", 0, 0.4953, 0.25], ["Si", "4g", 0.0656, 0.1747, 0.0089], ["Si", "4g", 0.2715, 0.3449, 0.92], ["Si", "4g", 0.2898, 0.3501, 0.1793], ["Si", "4g", 0.31, 0.3973, 0.5561], ["O", "2a", 0, 0, 0], ["O", "2f", 0.5, 0.2911, 0.25], ["O", "4g", 0.1281, 0.3908, 0.8251], ["O", "4g", 0.1286, 0.2807, 0.5291], ["O", "4g", 0.1397, 0.385, 0.2234], ["O", "4g", 0.1926, 0.1981, 0.9528], ["O", "4g", 0.1968, 0.2205, 0.107], ["O", "4g", 0.2762, 0.4886, 0.9788], ["O", "4g", 0.3259, 0.4934, 0.6381], ["O", "4g", 0.4875, 0.3049, 0.9235]], "relaxed_in": "r²SCAN", "starting_structure": "a calculated one from the Materials Project"}, "ground_state": {"method": "r²SCAN", "program": "dft", "energy_above_hull_meV_per_atom": 28, "magnetic_order": "none"}, "notes_on_the_results": {"notes": ["The remaining notes are on the crystal's structure and ground state.", "The crystal lies 28 meV per atom above another structure of this formula, a measured one (COD 9005017) in space group P3_221."]}, "run_times": {"this_property": ["r²SCAN single point with band energies, 6 runs (54 atoms, 12 k-points): from 25 s (bands at 22 k-points) to 2.5 min (bands at 320 k-points) on 16 vCPUs (AMD EPYC), summing to 8.1 min.", "BoltzTraP2, band interpolation and Boltzmann transport (54 atoms, 16 bands, 459 irreducible k-points): 9 s on 4 vCPUs (AMD EPYC).", "Together these used 2.2 vCPU-hours."]}}